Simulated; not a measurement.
{"formula": "NaPr2RuO6", "space_group": "P2_1/c", "property": "band gap and magnetic moments under pressure", "method": {"name": "r²SCAN, from cells of slightly less and more volume with the shape and atoms relaxed, at 0 K", "program": "our DFT code", "known_error": "In our tests of r²SCAN on nine mostly stiff crystals without moments, the gap's dE/d ln V was on average 1.0 eV from the measured one and its dE/dP 7 meV per GPa, though a soft crystal's error per GPa can be many times that, and those tests say nothing of a magnet's slopes; none of those tests used our PAW files with 4f in the core."}, "notes": ["With 4f held in the core, the band edges are those of the other electrons, and the real crystal may have a 4f level between them.", "The remaining notes are on the crystal's structure and ground state.", "Pr is calculated as trivalent, with its 4f electrons held in the core, so their moment and levels are left out. Its PAW file is pslibrary's, regenerated with an added f projector that was set by agreement with VASP.", "Pr's filled 4f level can really lie above the anions' bands, and narrow the gap greatly.", "r²SCAN can choose the wrong magnetic order, or give one to a crystal that really has none."], "caution": "The crystal's structure or ground state is in some doubt; see the notes after the results.", "values": {"gap_slope_with_pressure_meV_per_GPa": -11.1, "gap_slope_with_log_volume_eV": 1.37, "least_direct_gap_slope_with_log_volume_eV": 1.57, "log_moment_slope_with_log_volume": 0.1, "hydrostatic_bulk_modulus_GPa": 123}, "structure": {"cell": {"a": 5.538, "b": 5.943, "c": 9.63, "beta": 124.28}, "sites": [["Na", "2a", 0, 0, 0], ["Pr", "4e", 0.2283, 0.0708, 0.7476], ["Ru", "2d", 0.5, 0, 0.5], ["O", "4e", 0.1616, 0.1744, 0.4509], ["O", "4e", 0.27, 0.7205, 0.4374], ["O", "4e", 0.3787, 0.0425, 0.2685]], "relaxed_in": "r²SCAN", "starting_structure": "a measured one from the Crystallography Open Database"}, "ground_state": {"method": "r²SCAN", "program": "our DFT code", "energy_above_hull_meV_per_atom": 0, "band_gap_eV": 1.48, "magnetic_order_without_4f_moments": "antiferromagnetic"}, "notes_on_the_results": {"notes": ["With 2% less and more volume (steps of 0.02 in ln V), and the shape and atoms relaxed, in the same magnetic order, the pressure changes by +2.59 and −2.34 GPa, which is a bulk modulus of 123 GPa. Each 1% of volume changes a by 0.34%, b by 0.31% and c by 0.35%, and the angles too.", "The r²SCAN gap changes by −28 meV when squeezed and by +27 meV when stretched, so dE/d ln V is 1.37 eV and dE/dP is −11.1 meV per GPa.", "The least direct gap changes by −32 meV when squeezed and by +30 meV when stretched, so its dE/d ln V is 1.57 eV and its dE/dP is −12.7 meV per GPa.", "The integral of the spin density's size, which is 0.31 μB per atom, changes by −0.20% when squeezed and by +0.19% when stretched, so d ln m/d ln V is 0.10.", "The remaining notes are on the crystal's structure and ground state.", "Without a U, the gap in r²SCAN of a compound with moments on an open d shell can be several times too narrow.", "The ground state leaves out spin–orbit coupling, which is strong on Ru, and can change or remove the moments, and with them the order and any gap."]}, "run_times": {"this_property": ["Our DFT code, r²SCAN relaxation in a fixed cell, 9 runs (20 atoms, 150 k-points, spin-polarised): from 39 s (2 steps) to 76 s (5 steps) on 16 vCPUs (AMD EPYC), summing to 8.2 min.", "Our DFT code, r²SCAN single point with band energies, 3 runs (20 atoms, 150 k-points, bands at 83 k-points, spin-polarised): 32 to 39 s each on 16 vCPUs (AMD EPYC), summing to 1.8 min.", "Together these used 2.7 vCPU-hours."]}}